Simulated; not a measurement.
{"formula": "Y4Si2O7S3", "space_group": "I4_1/amd", "property": "point defect", "of": {"defect": "S on Si's site"}, "method": {"name": "HSE06 supercell at one k-point, with the atoms held where r²SCAN left them after a search in PBEsol, and corrected for its size", "program": "VASP 6.6.1, with our DFT code for the band gap and the permittivities, and pydefect 0.10.1 for the correction"}, "notes": ["Charges from +2 to 0 were calculated, in a supercell of 64 atoms whose images lie 10.7 Å apart. There, at one mean-value k-point, away from Γ, VASP relaxed twelve defect structures with PBEsol, and then, with r²SCAN, the best at each charge that the defect held. A relaxation stops, often at its first step in the second functional, once it is predicted to gain under 4 meV more in the first or 8 meV in the second, and that gain is counted. One that runs out of steps may have up to 50 meV left. The size correction (after Kumagai and Oba) uses a static permittivity of 16.4 to 19.5 by axis.", "Only the nearest neighbours are listed, so longer bonds may be left out.", "The remaining notes are on the crystal's structure and ground state.", "The gap in r²SCAN is typically 20 to 30% too narrow, by our tests."], "caution": "Some of these results are doubtful; see the notes after them.", "structure": {"origin_choice": 2, "cell": {"a": 11.674, "c": 13.638}, "sites": [["Y", "16g", 0.1718, 0.4218, 0.875], ["Y", "16h", 0, 0.0136, 0.3409], ["Si", "16h", 0, 0.1249, 0.0961], ["O", "8e", 0, 0.25, 0.1482], ["O", "16h", 0, 0.0178, 0.1738], ["O", "32i", 0.1224, 0.1089, 0.0415], ["S", "4a", 0, 0.75, 0.125], ["S", "4b", 0, 0.25, 0.375], ["S", "16f", 0.3535, 0, 0]], "relaxed_in": "r²SCAN", "starting_structure": "a measured one from the Crystallography Open Database"}, "values": {"host_band_gap_eV": 3.53, "stable_charges": [2, 0], "further_charges_may_be_stable": true, "transition_levels": [{"charges": "+2/0", "above_valence_band_eV": 1.21, "below_conduction_band_eV": 2.33}]}, "ground_state": {"method": "r²SCAN", "program": "our DFT code", "energy_above_hull_meV_per_atom": 0, "magnetic_order": "none"}, "notes_on_the_results": {"notes": ["VASP then ran HSE06 on three of the defect's structures and on the perfect cell, with the atoms held. Those are the states that were stable in r²SCAN or might become so, and the hybrid hasn't tested any other charge. The valence-band top is the perfect cell's highest level, moved by r²SCAN's step from its k-point to the true top, and the gap of 3.5 eV is HSE06's by our DFT code.", "As the Fermi level rises through the gap, the defect's charge goes from +2 to 0. (+2/0) lies 1.21 eV above the valence-band top and 2.33 eV below the conduction-band bottom. It takes more than one electron at once (negative U), and there the charge +1 lies 0.93 eV higher. No negative state was found to be stable in the gap.", "Counting from the valence-band top, the study from r²SCAN's energies, in the same gap, has (+2/0) at 1.04 eV.", "At a charge of +2, it has 4 O at 1.46 to 1.50 Å, where Si had 4 O at 1.63 Å. At a charge of 0, it has 3 O at 1.53 to 1.60 Å, where Si had 4 O at 1.63 Å (of which 1 O is now 2.48 Å away), and 2 O atoms have moved 1.5 to 1.7 Å off their sites.", "At a charge of 0, HSE06 leaves a force of 0.9 eV/Å, net of any in the perfect cell, on an atom, so that state might gain up to some tenths of an eV by relaxing.", "No run was made at a negative charge, since the search stops where PBEsol shows no level of the defect's own for more electrons, so such a state isn't ruled out.", "HSE06 often makes so wide a gap too narrow, by a few tenths of an eV or, in the widest, by over 2 eV, so levels may lie further from one edge or both than is given, and one just inside the true gap may be missed."], "on_the_method": {"known_error": "This sort of defect wasn't checked systematically, but donors' levels deeper than 0.1 eV were 0.3 eV from measured ones on average, and anion vacancies' 0.5 eV."}}, "run_times": {"this_property": ["Our DFT code, r²SCAN single point (64 atoms, 16 k-points): 24 s on 4 vCPUs (Intel Xeon 6975P-C).", "Our DFT code, HSE06 single point with band energies (64 atoms, 16 k-points, bands at 1 k-point): 4.5 min on 32 vCPUs (AMD EPYC).", "Our DFT code, r²SCAN single point with band energies (64 atoms, 3×3×3 k-mesh, bands at 4 k-points): 14 s on 16 vCPUs (AMD EPYC).", "Our DFT code, r²SCAN DFPT Γ-point phonons, permittivity and Born charges with their ground state (64 atoms, 16 k-points, further k-points of its own for the field's response): 3.7 min on 16 vCPUs (AMD EPYC).", "pydefect, finite-size charge corrections, 11 runs: 2 to 3 s each on 4 vCPUs (AMD EPYC), summing to 23 s.", "Its runs, timed or not, include those on the perfect crystal, and the semilocal search for the defect's structures."]}}